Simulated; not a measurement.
{"what": "The passage of one Rh atom through monolayer 1H-WS₂ with a vacancy of one W and all its six S neighbours.", "series": ["Metals through monolayer 1H-WS₂ with a vacancy of one W and all its six S neighbours (the metal changes)", "Rh through openings in monolayer 1H-WS₂ (the opening changes)"], "method": "Plane-wave PAW DFT in our DFT code, with a smooth cutoff about 450 eV, Gaussian smearing of 0.01 eV, a dipole correction and a search for lower electronic states at each minimum and top. Structures, and every value that names no other method, are from r²SCAN+rVV10 on Γ alone, at its own lattice constant. The values of HSE06+rVV10, rev-vdW-DF2, RPBE are single points at those structures, and not their own minima or saddles. HSE06's rVV10 has our DFT code's own fitted damping. RPBE has no dispersion. Each value under energies includes the change that r²SCAN+rVV10 gave on a Γ-centred 3×3 k-mesh. The periodic cell is neutral, with one guest, and the sheet free-standing, with no substrate, metal film or field. Energies are static, with no zero-point or thermal terms, and with collinear spin and no spin–orbit coupling.", "search": "The learned potential PET-MAD-S 1.6 proposed the structures: it dropped the atom on up to ten spots of each face (or of one, where they're alike) and put it at 16 random places in the sheet, all within 3.8 Å of the defect's middle. The minima and tops given here were then relaxed in r²SCAN+rVV10, with every atom free and the cell fixed, the tops by a climbing elastic band. The atom was also dropped into the widest channel in r²SCAN+rVV10 itself. The path is the lowest over all those hops, which may be joined through copies by symmetry. Hops that looked far lower than the highest weren't climbed. No path was tried on which the atom stays behind in place of one of the sheet's, so a lower route may exist.", "lab_check": "The barriers are unchecked, as we found no measured one for a metal's passage through a known opening. Against related measurements, mostly on supported sheets or bulk crystals, r²SCAN+rVV10 missed two of our marks. Taking a top under the free atom's energy plus 0.3 eV as passable, it gave 4 of 5 reported outcomes (3 of them inferred with DFT's help), but not the only one that was blocked, Au at bilayer silica. For K on graphene it gave a binding 46% (0.46 eV) stronger, and a height just over 7% lower, than those on graphite, against marks of 25% and 7%. It met our marks on 6 bond lengths in graphene's holes (1.2% off on average; 4 are EXAFS fits of N-doped carbon powders) and on adatoms' sites and magnetism (5 of 6 right, but not Co's site).", "known_errors": "The search can miss a lower path or minimum. A second one, with other random starts and twice the effort, moved 5 of 58 random cases' barriers by over 0.1 eV: one down by 0.4 eV (53%), and four up by 8 to 14%. Another learned potential led DFT to a barrier over 0.1 eV lower in 2 of 27 (by 4 to 5%), and to such a deeper minimum in 1 of 28 (by 7% of its binding). Cells about twice as large moved 10 barriers by 0.05 eV on average (1.5% of their mean, but 45% of the smallest), and their binding energies by up to 7%, though the cases that depend most on the k-mesh weren't among them. In 4 cases VASP, on the same structures, differed by up to 0.02 eV in the barrier (at most 8%) and up to 0.13 eV in the binding energy (29% of that one).", "definitions": "A minimum counts if the guest has pulled none of the sheet's atoms from its place and lies within 4.6 Å of the defect's axis, or else only where no other was found. A landing is the lowest such one that an atom dropped from that side relaxed into, which can lie within the sheet, or at which the proposed paths stopped at over 2.1 Å from the middle on that side, if the way from there has the same top. A barrier is the path's top over that landing, so it leaves out the energy to get away again afterwards. The binding energy is the free atom's and the empty sheet's, less that of the deepest minimum that counts, which needn't lie on the path. A height is over the sheet's middle plane, as that lies about the atom. The solid metal is fcc Rh.", "empty_sheet": {"cell": "W26S48", "unstrained_lattice_constant_A": 3.17, "faces_are_alike": true, "widest_straight_channel_radius_to_the_nuclei_A": 3.11, "cell_moment_muB": {"r²SCAN+rVV10": 4.0, "HSE06+rVV10": 4.0, "rev-vdW-DF2": 2.0, "RPBE": 4.0}, "highest_filled_and_lowest_empty_level_from_the_upper_vacuum_eV": {"r²SCAN+rVV10": [-5.6, -5.21], "HSE06+rVV10": [-5.9, -5.0]}, "about": "This is the lowest form that was found from starts near the plain cut. One whose atoms have hopped to other sites could be lower.", "largest_move_as_the_opening_relaxed_A": 0.34}, "free_atom_moment_muB": {"r²SCAN+rVV10": 3.0, "HSE06+rVV10": 3.0, "rev-vdW-DF2": 3.0, "RPBE": 3.0}, "outcome": "From above the atom relaxes as far as it does from below, so no barrier was found on the way in. What holds it back is the depth of its minimum. In r²SCAN+rVV10 the opening holds the atom 4.3 eV more tightly than the perfect sheet does, so getting away costs more than passing.", "energies": {"barrier_from_above_eV": {"r²SCAN+rVV10": 0.0}, "binding_energy_eV": {"r²SCAN+rVV10": 7.01, "HSE06+rVV10": 6.41, "rev-vdW-DF2": 7.47, "RPBE": 6.45}, "deepest_minimum_over_the_solid_metal_eV": {"r²SCAN+rVV10": -1.22}, "deepest_minimum_over_an_adatom_on_the_perfect_sheet_eV": {"r²SCAN+rVV10": -4.33, "HSE06+rVV10": -4.03, "rev-vdW-DF2": -4.48, "RPBE": -4.4}}, "agreement": {"binding_energy": "The 4 functionals span 1.06 eV (15% of r²SCAN+rVV10's value), and agree on the sign."}, "landing_from_above": {"height_A": 0.01, "nearest_neighbours_A": {"W": [2.47, 2.49, 3.1, 3.15]}, "guest_hirshfeld_moment_muB": 0.01, "guest_bader_charge_e": -0.56, "largest_move_of_a_sheet_atom_A": 0.31, "cell_moment_muB": {"r²SCAN+rVV10": 1.0, "HSE06+rVV10": 1.0, "rev-vdW-DF2": 1.0, "RPBE": 1.0}, "highest_filled_and_lowest_empty_level_from_the_upper_vacuum_eV": {"r²SCAN+rVV10": [-5.7, -5.45], "HSE06+rVV10": [-5.98, -5.34]}}, "structures": {"about": "Cartesian positions in Å, from r²SCAN+rVV10, of the guest and of 24 of the sheet's atoms about its way.", "cell": [[14.265, 8.236, 0.0], [-14.265, 8.236, 0.0], [0.0, 0.0, 17.0]], "empty": ["W 3.11 -0.20 0.00", "S 4.69 -0.93 1.57", "S 4.69 -0.93 -1.57", "S -2.88 1.66 1.50", "S -2.88 1.66 -1.50", "W -1.35 2.82 0.00", "S -1.54 4.54 1.58", "S -1.54 4.54 -1.58", "W 1.37 2.82 0.00", "S 2.90 1.68 1.51", "S 2.90 1.68 -1.51", "S 1.55 4.55 1.58", "S 1.55 4.55 -1.58", "W -1.76 -2.60 0.00", "S -0.01 -3.35 1.51", "S -0.01 -3.35 -1.51", "W 1.73 -2.59 0.00", "S 3.15 -3.60 1.57", "S 3.15 -3.60 -1.57", "S -3.16 -3.61 1.58", "S -3.16 -3.61 -1.58", "S -4.70 -0.94 1.58", "S -4.70 -0.94 -1.58", "W -3.11 -0.24 0.00"], "landing_from_above": ["Rh -0.02 0.59 0.01", "W 3.05 -0.09 0.00", "S 4.66 -0.88 1.56", "S 4.67 -0.88 -1.56", "S -3.05 1.71 1.56", "S -3.06 1.72 -1.56", "W -1.52 2.56 0.00", "S -1.56 4.43 1.55", "S -1.56 4.43 -1.55", "W 1.52 2.55 0.00", "S 3.06 1.73 1.56", "S 3.07 1.73 -1.56", "S 1.56 4.42 1.54", "S 1.56 4.43 -1.55", "W -1.63 -2.51 0.01", "S -0.01 -3.41 1.53", "S -0.01 -3.40 -1.52", "W 1.60 -2.53 0.01", "S 3.08 -3.56 1.55", "S 3.08 -3.56 -1.55", "S -3.09 -3.56 1.56", "S -3.09 -3.56 -1.55", "S -4.66 -0.89 1.56", "S -4.66 -0.89 -1.56", "W -3.04 -0.13 -0.01"]}, "run_times": ["relaxation with r²SCAN+rVV10 in our DFT code (3 atoms): 5 s on 8 vCPUs (AMD EPYC).", "starting structures, relaxed by the learned potential PET-MAD-S 1.6 (74 atoms): 61 s on 4 vCPUs (AMD EPYC).", "r²SCAN+rVV10 relaxations in our DFT code, with searches for lower electronic states, 21 runs (74 to 75 atoms): 188 to 1,133 s each on 16 vCPUs (AMD EPYC).", "a search for resting places and paths, by the learned potential PET-MAD-S 1.6 (75 atoms): 188 s on 8 vCPUs (Intel Xeon).", "single points in our DFT code, with searches for lower electronic states, by r²SCAN+rVV10, rev-vdW-DF2, RPBE, 3 runs (1 to 75 atoms): 60 to 1,629 s each on 16 vCPUs (AMD EPYC).", "HSE06+rVV10 single point in our DFT code, started from r²SCAN+rVV10's, with searches for lower electronic states, 3 runs (1 to 75 atoms): 14 to 80 s each on one H200.", "r²SCAN+rVV10 relaxation of the solid metal in our DFT code (1 atoms): 10 s on 8 vCPUs (AMD EPYC)."]}